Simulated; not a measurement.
{"formula": "K2SnP2", "space_group": "Ibam", "property": "relaxed structure and formation energy", "method": {"name": "r²SCAN+rVV10", "program": "dft"}, "notes": ["A learned potential took the relaxation's first steps, and DFT finished it. No distortion of lower symmetry was looked for, except any that an order of spins or orbitals brings, so the crystal may be unstable against one.", "The values with spin–orbit coupling rest on a further run, with no atom moved. All the others leave it out.", "The hull is built from a list of measured and predicted phases of these elements, in the same method. Most of those were relaxed by a learned potential and then loosely by DFT, which in a few left the potential's cell as it was.", "The formation energy is relative to bcc K, grey Sn and black P (measured enthalpies usually start from red P or else from white P, which lies higher).", "Our list of phases has no other structure of this formula, so none was compared.", "The gap in r²SCAN+rVV10 is typically 20 to 30% too narrow, by our tests."], "values": {"formation_energy_eV_per_atom": -0.475, "energy_above_hull_meV_per_atom": 37, "cohesive_energy_eV_per_atom": 2.96, "band_gap_eV": 1.61, "gap_is_direct": false, "least_direct_gap_eV": 1.71, "density_g_per_cm3": 2.79, "volume_Å3_per_atom": 30.85, "magnetic_order": "none", "formation_energy_with_spin_orbit_eV_per_atom": -0.474, "band_gap_with_spin_orbit_eV": 1.61, "least_direct_gap_with_spin_orbit_eV": 1.71, "dimensions_of_bonding": 3, "is_polar": false, "nearest_neighbours_Å": {"Sn–P": 2.53, "K–P": 3.27}, "neighbours": {"K": "6 P at 3.27 to 3.82 Å and 2 Sn at 3.53 Å [KP₆ octahedron, uneven bonds, angles 63 to 106°]", "Sn": "4 P at 2.53 Å [SnP₄ tetrahedron, angles 98 to 116°]", "P": "2 Sn at 2.53 Å (82° apart) and 6 K at 3.27 to 3.82 Å"}, "shortest_distances_of_other_pairs_Å": {"Sn–Sn": 3.34, "K–K": 3.98}, "lowest_mixture_of_other_formulas": [{"formula": "K6Sn3P5", "space_group": "Pmmn", "share_of_atoms": 0.56, "formation_energy_eV_per_atom": -0.514, "structure_is_by_analogy": true}, {"formula": "KSnP", "space_group": "P6_3mc", "share_of_atoms": 0.24, "formation_energy_eV_per_atom": -0.466, "structure_is_by_analogy": true}, {"formula": "K2P3", "space_group": "Fddd", "share_of_atoms": 0.2, "formation_energy_eV_per_atom": -0.56, "structure_is_from": "the Materials Project"}], "energy_above_that_mixture_meV_per_atom": 37}, "structure": {"cell": {"a": 7.075, "b": 13.072, "c": 6.672}, "sites": [["K", "8j", 0.1538, 0.3537, 0], ["Sn", "4a", 0, 0, 0.25], ["P", "8j", 0.1885, 0.1044, 0]], "relaxed_in": "r²SCAN+rVV10", "before_relaxation": {"source": "a calculated one, made by putting other elements into a structure from the Materials Project or the Crystallography Open Database and relaxing it with the learned potential PET-OMat", "space_group": "Ibam", "cell": {"a": 7.197, "b": 13.215, "c": 6.815}, "sites": [["K", "8j", 0.1499, 0.3534, 0], ["Sn", "4a", 0, 0, 0.25], ["P", "8j", 0.1873, 0.1027, 0]]}}, "notes_on_the_results": {"notes": ["Through its 4 P, Sn shares edges with 2 Sn. That count leaves out K.", "The relaxed crystal is itself among the listed phases, one built by analogy with a form of K₂SiP₂.", "No moments survive from a start with parallel spins.", "The band gap is indirect, from the zone-boundary point k = (0, 1, 0) to a point near k = (0, 1, 0.28). At their nearest, the two edges' k-points lie 0.27 Å⁻¹ apart. The least direct gap lies at the zone-boundary point k = (0, 1, 0). Here k is in the reciprocal axes of the conventional cell."], "on_the_method": {"known_error": "On compounds with a large volume per atom in our tests, it missed measured formation enthalpies by 0.06 eV per atom and volumes by 1.7% on average. Its competing phases and elements may have used any of our builds. Put on one zero, their energies agreed within 0.13 meV per atom in nine of ten, but about one magnetic run in fifty ended in another state."}}, "run_times": {"relaxation_and_ground_state": ["The learned potential PET-MAD, first guess at the structure, which DFT may not use (10 atoms): 13 s on 4 vCPUs (Intel Xeon).", "r²SCAN+rVV10 single point, 3 runs (10 atoms): from 7 s (3×3×3 k-mesh) to 15 s (128 k-points) on 4 vCPUs (Intel Xeon), summing to 36 s.", "r²SCAN+rVV10 relaxation (10 atoms, 32 k-points, 6 steps): 28 s on 4 vCPUs (Intel Xeon Platinum 8124M).", "r²SCAN+rVV10 single point with band energies, 2 runs (10 atoms, 32 k-points): 10 s (bands at 10 k-points) and 23 s (bands at 58 k-points) on 4 vCPUs (Intel Xeon).", "r²SCAN+rVV10+SOC single point with band energies (10 atoms, 3×3×3 k-mesh, bands at 11 k-points): 12 s on 4 vCPUs (Intel Xeon 6975P-C).", "Together these used 8.1 vCPU-minutes."]}}